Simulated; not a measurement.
{"step": "Al(EtCp)I* → Al(EtCp)* + I*", "abbreviations": {"EtCp": "ethylcyclopentadienyl, C7H9"}, "face": "IrAl(110)", "about": "Part of a network of reactions for the thermal atomic layer deposition of IrAl on itself. The slab was cut from the crystal at rev-vdW-DF2's lattice (a = 3.006 Å), and is 6.5 Å thick, with its lowest 50% of atoms held and Al and Ir outermost. In rev-vdW-DF2 it had the lowest surface energy, by only 1 to 3%, of 8 endings of 5 low-index faces that aren't polar, each in its smallest cell, at chemical potentials midway between those of the film's equilibria with its two neighbouring solids. In rev-vdW-DF2's tests of this slab with Cl, CO and an adatom, a finer k-mesh than the energies' moved an energy of adsorption by up to 0.04 eV (2.2%), a wider cell (where the site was the same) by 0.02 eV (1.0%), and more held layers by 0.08 eV (4.1%), where the percentages are of those energies' mean size.", "method": "Plane-wave PAW DFT in our DFT code. rev-vdW-DF2 made the structures and vibrations, from starts that learned potentials proposed, and r²SCAN+rVV10, optB88-vdW and RPBE are single points on those structures. optB88-vdW is close kin to rev-vdW-DF2, so their agreement shows little, and RPBE has no dispersion, so it binds large fragments too weakly. A star marks what is adsorbed. Each fragment is alone in its cell on a clean face, where a film that grows is crowded and rough. Energies are electronic, with no zero-point energy unless they say so. The slab is Al32Ir32, with its lowest 32 atoms held, in a cell of 1.02 nm² by 25 Å, with a dipole correction. Its k-mesh is 2×2 shifted for structures and 3×3 for energies, which are extrapolated from a Gaussian smearing of 0.2 eV. Each energy had a search for lower electronic states. rev-vdW-DF2's also tested for a magnet, and the other methods have spin only where it found one. Wavenumbers are with the slab held still, so by the reduced mass the stretch of a bond to one of its atoms is too low, by up to about half where that atom is much the lighter. Reactants and products are each at their lowest found, and apart, from runs that aren't among those timed here. Atoms count as bonded within 1.22 times the sum of their covalent radii plus 0.1 Å, and hollows of different stacking aren't told apart.", "search": "The learned potential PET-MAD began 18 scans and 40 guesses with the bonds half made, and refined the lowest, which it also tried at 24 other places. Another learned potential climbed from 32 copies of the lowest tops. A second search began from a low pose of Al(EtCp)I* that DFT had relaxed, and DFT also tried pulling that apart. DFT tried 5 of the lowest paths, and a lower one may exist. Moves between sites and conformers are taken to be faster than the step. One calculator jumped between all these structures, which is the likely cause of any warning on its trajectory's energy.", "known_errors": ["Against 15 barriers of small molecules on Ru, Rh, Ir and NiAl, derived from measurements (three are those of functionals that match molecular beams, one of them RPBE), the mean absolute error was 0.41 eV (46% of the mean size) in rev-vdW-DF2, 0.50 (55%) in r²SCAN+rVV10, 0.35 (39%) in optB88-vdW and 0.16 (18%) in RPBE. On average rev-vdW-DF2 put the 7 from the gas 0.56 eV (77%) too low, the 5 splittings on the surface 0.29 eV (31%) too low and the 3 recombinations 0.28 eV (22%) too high. In rev-vdW-DF2, 29 differences between them of over 0.2 eV (0.87 on average) were 58% off, and 86% had the right sign. So rev-vdW-DF2 missed our pass mark (0.2 eV and 25%, with differences under 50% off and 85% right in sign). RPBE met it. Trends between faces are barely tested. No measured case had a halogen, a precursor or a large ligand, or was on Mo or a silicide.", "In all 26 whole reactions that were checked against tabulated enthalpies (of metal halides, carbonyls and RuO₄), all four methods put the way from the gaseous precursor to the film too far uphill, by a mean 1.6 to 1.9 eV a molecule (47% to 57% of the mean size). Their spread doesn't show this error, and how it's shared among the steps is unknown.", "A random 162 steps were searched again on PET-MAD alone, about three times as hard and from another seed. In rev-vdW-DF2 its top was over 0.1 eV lower (about 14% of a typical barrier) in 24, and that much higher in 11. Only 10 of the lower ones were converged saddles that lead to the products, and those were at most 0.5 eV lower.", "As a test of the program alone, VASP made r²SCAN+rVV10 single points on the same structures for 1099 steps of smaller fragments without spin. Its barriers differed from our DFT code's by a mean 0.004 eV (0.6% of their mean size), and by at most 0.03."], "outcome": "On the lowest proposed path DFT found no saddle, and its start relaxed straight to the products. The top is no stationary point: DFT relaxed it with its reacting coordinates held where PET-MAD's path was highest, and with springs on any other bond within the adsorbate that was about to part.", "top_above_the_reactants_eV": {"r²SCAN+rVV10": 0.67, "optB88-vdW": 0.36, "RPBE": 0.08}, "reaction_energy_eV": {"rev-vdW-DF2": -0.14, "r²SCAN+rVV10": -0.1, "optB88-vdW": -0.26, "RPBE": -0.75, "range": "0.65 eV, 208% of their mean size (0.16 eV without RPBE)", "signs": "agree"}, "rates": {"about": "By transition-state theory, at kT/h over the highest in free energy of the top and the two sides, with no tunnelling, diffusion or count of equivalent paths. Where two fragments meet, a constant is per site, and is to be multiplied by both coverages. The adsorbate's atoms vibrate harmonically on a rigid slab, with imaginary modes and those under 50 cm⁻¹ raised to that, which understates the entropy of what is loosely bound.", "°C": [200, 300, 400], "forward": {"rev-vdW-DF2_zero_point_change_to_the_top_eV": 0.01, "rev-vdW-DF2_prefactor_over_the_top_at_300_°C_per_s": "1.1e+14", "log10_rate_constant_per_s": {"rev-vdW-DF2": [8.0, 9.1, 9.9], "r²SCAN+rVV10": [6.7, 8.0, 9.0], "optB88-vdW": [10.1, 10.8, 11.3], "RPBE": [13.0, 13.1, 13.1], "range": [6.3, 5.1, 4.1], "range_without_RPBE": [3.4, 2.8, 2.3]}}, "backward": {"rev-vdW-DF2_zero_point_change_to_the_top_eV": -0.04, "rev-vdW-DF2_prefactor_over_the_top_at_300_°C_per_s": "1.8e+12", "log10_rate_constant_per_s": {"rev-vdW-DF2": [5.3, 6.6, 7.4], "r²SCAN+rVV10": [4.4, 5.8, 6.8], "optB88-vdW": [6.1, 7.2, 8.0], "RPBE": [3.8, 5.2, 6.1], "range": [2.3, 2.0, 1.9], "range_without_RPBE": [1.7, 1.4, 1.2]}}}, "in_rev-vdW-DF2": {"apart": {"Al(EtCp)I*": "Al to 2 Al and 2 Ir; C to 1 Ir (×4); C to 1 Al", "Al(EtCp)*": "Al to 2 Al and 2 Ir", "I*": "I to 1 Al and 2 Ir"}, "along_the_path": {"top": {"eV_against_the_top_on_the_structures_mesh": 0.0, "parting_Al1–I18_Å": 3.16, "bonded": "Al to 1 Ir; I to 1 Ir"}, "after": {"eV_against_the_top_on_the_structures_mesh": -0.73, "parting_Al1–I18_Å": 5.96, "bonded": "Al to 2 Al and 2 Ir; I to 2 Al and 2 Ir"}}, "at_the_top": {"bonds_to_the_slab_Å": {"Al1–Ir(s)": [2.38], "I18–Ir(s)": [2.73]}, "own_bonds_Å": {"C2–C6": 1.52, "Al1–C9": 2.39, "C6–C9": 1.49, "Al1–C10": 2.29, "C9–C10": 1.43, "Al1–C12": 2.18, "C10–C12": 1.43, "Al1–C14": 2.18, "C12–C14": 1.43, "Al1–C16": 2.28, "C9–C16": 1.42, "C14–C16": 1.43, "Al1–I18": 3.16}, "bader_charge_e": 0.7, "bader_charges_e": {"Al1": 1.88, "C2": 0.02, "C6": 0.04, "C9": -0.12, "C10": -0.23, "C12": -0.27, "C14": -0.27, "C16": -0.23, "I18": -0.39}, "work_function_eV": {"clean": 5.22, "with_it": 4.23}, "d_band_centre_of_the_bonded_atoms_when_clean_eV": -1.69, "largest_move_of_a_slab_atom_Å": 0.13, "wavenumbers_cm-1": "18i 15 23 27 51 91 114 121 126 153 168 210 241 249 335 416 484 589 591 644 756 785 802 842 850 874 907 977 1019 1040 1041 1053 1056 1193 1200 1231 1301 1335 1350 1356 1361 1396 1438 1447 1475 2413 2932 2957 2996 3003 3124 3128 3149 3161", "structure_Å": "Al1 0.00 0.00 2.26; C2 -1.56 -4.13 3.49; H3 -2.24 -4.89 3.07; H4 -1.58 -4.23 4.59; H5 -0.55 -4.36 3.14; C6 -2.00 -2.73 3.06; H7 -3.06 -2.55 3.31; H8 -1.98 -2.70 1.92; C9 -1.16 -1.62 3.58; C10 0.24 -1.64 3.83; H11 0.90 -2.49 3.69; C12 0.64 -0.36 4.32; H13 1.64 -0.07 4.61; C14 -0.52 0.48 4.32; H15 -0.55 1.53 4.63; C16 -1.62 -0.29 3.85; H17 -2.64 0.06 3.71; I18 1.82 2.57 2.54; Ir(s) -0.06 -0.06 -0.12; Ir(s) 1.70 2.44 -0.19"}}, "notes": ["Another path has a saddle in rev-vdW-DF2, at +0.27 eV from this top."], "doubts": ["Some of these results are doubtful; see the notes after them."], "notes_on_the_results": {"doubts": ["Al(EtCp)I* has a ring that lies on the slab, and holds its Al by only one carbon, so it's well on the way to splitting."]}, "run_times": ["a search for a fragment's poses with the learned potential PET-MAD (82 atoms): 921 s on 16 vCPUs (Intel Xeon).", "a search for a step's saddles with the learned potential PET-MAD, 2 runs (82 atoms): 788 to 891 s each on 16 vCPUs (AMD EPYC).", "rev-vdW-DF2 search for a saddle and its ends in our DFT code, with the learned potential PET-MAD choosing the steps, 4 runs (82 atoms): 442 to 941 s each on 16 vCPUs (AMD EPYC).", "rev-vdW-DF2 relaxation of a slab in our DFT code (64 atoms): 18 s on 16 vCPUs (AMD EPYC).", "rev-vdW-DF2 single point on a slab in our DFT code, with a search for lower electronic states, 3 runs (64 to 82 atoms): 13 to 186 s each on 16 vCPUs (AMD EPYC).", "r²SCAN+rVV10 single point on a slab in our DFT code, with a search for lower electronic states, 2 runs (64 to 82 atoms): 79 to 122 s each on 16 vCPUs (AMD EPYC).", "optB88-vdW single point on a slab in our DFT code, with a search for lower electronic states, 2 runs (64 to 82 atoms): 30 to 88 s each on 16 vCPUs (AMD EPYC, Intel Xeon).", "RPBE single point on a slab in our DFT code, with a search for lower electronic states, 2 runs (64 to 82 atoms): 19 to 35 s each on 16 vCPUs (AMD EPYC).", "searches for saddles and their ends with a learned potential, and not DFT (82 atoms): 12 s on one shared H100.", "rev-vdW-DF2 force constants of an adsorbate by finite differences in our DFT code, 3 runs (82 atoms): 337 to 458 s each on 16 vCPUs (AMD EPYC)."]}